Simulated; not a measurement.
{"formula": "Sr2GdCu2NbO8", "space_group": "I4/mcm", "property": "band gap and magnetic moments under pressure", "method": {"name": "r²SCAN, from cells of slightly less and more volume with the shape and atoms relaxed, at 0 K", "program": "dft", "known_error": "In our tests of r²SCAN on nine mostly stiff crystals without moments, the gap's dE/d ln V was on average 1.0 eV from the measured one and its dE/dP 7 meV per GPa, though a soft crystal's error per GPa can be many times that, and those tests say nothing of a magnet's slopes."}, "notes": ["The remaining notes are on the crystal's structure and ground state.", "r²SCAN can choose the wrong magnetic order, or give one to a crystal that really has none."], "caution": "Some of these results are doubtful; see the notes after them.", "structure": {"cell": {"a": 5.459, "c": 23.273}, "sites": [["Sr", "8g", 0, 0.5, 0.1], ["Gd", "4b", 0, 0.5, 0.25], ["Cu", "8f", 0, 0, 0.1803], ["Nb", "4c", 0, 0, 0], ["O", "8f", 0, 0, 0.0838], ["O", "8h", 0.183, 0.683, 0], ["O", "16l", 0.2454, 0.7454, 0.3138]], "relaxed_in": "r²SCAN", "starting_structure": "a calculated one from the Open Quantum Materials Database"}, "values": {"gap_slope_with_pressure_meV_per_GPa": 2.6, "gap_slope_with_log_volume_eV": -0.37, "least_direct_gap_slope_with_log_volume_eV": 0.28, "log_moment_slope_with_log_volume": 0.07, "hydrostatic_bulk_modulus_GPa": 140}, "ground_state": {"method": "r²SCAN", "program": "dft", "energy_above_hull_meV_per_atom": 2, "band_gap_eV": 0.57, "magnetic_order": "antiferromagnetic", "kind_of_order_is_decided_in_this_method": false}, "notes_on_the_results": {"notes": ["With 2% less and more volume (steps of 0.02 in ln V), and the shape and atoms relaxed, in the same magnetic order, the pressure changes by +2.95 and −2.65 GPa, which is a bulk modulus of 140 GPa. Each 1% of volume changes a by 0.25% and c by 0.51%.", "The r²SCAN gap changes by +9 meV when squeezed and by −6 meV when stretched, so dE/d ln V is −0.37 eV and dE/dP is 2.6 meV per GPa.", "The least direct gap changes by −4 meV when squeezed and by +7 meV when stretched, so its dE/d ln V is 0.28 eV and its dE/dP is −2.0 meV per GPa.", "The integral of the spin density's size, which is 0.60 μB per atom, changes by −0.15% when squeezed and by +0.14% when stretched, so d ln m/d ln V is 0.07.", "A slope of under 1 eV in the volume is within the method's error, so even its sign is unsure.", "The remaining notes are on the crystal's structure and ground state.", "The magnetic order is undecided, since the lowest states are too close to rank with confidence.", "Without a U, the gap in r²SCAN of a compound with moments on an open d shell can be several times too narrow."]}, "run_times": {"this_property": ["r²SCAN relaxation in a fixed cell, 5 runs (28 atoms, 147 k-points, spin-polarised): from 46 s (1 step) to 2.6 min (6 steps) on 16 vCPUs (AMD EPYC), summing to 8.0 min.", "r²SCAN single point with band energies, 3 runs (28 atoms, 147 k-points, bands at 26 k-points, spin-polarised): 41 to 53 s each on 16 vCPUs (AMD EPYC), summing to 2.3 min.", "Together these used 2.7 vCPU-hours."]}}